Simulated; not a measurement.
{"formula": "RbKZrF6", "space_group": "P-31c", "property": "Bader charges", "method": {"name": "r²SCAN, with Bader's analysis of the density", "program": "our DFT code", "known_error": "In our tests on over 100 crystals, our DFT code's and VASP's mean charges of an element differed by 0.01 e in the median, and by about 0.3 e at most, in perchlorates, where our DFT code's match a calculation with all the electrons."}, "notes": ["A Bader charge is not an oxidation state: in a salt it's usually smaller, and in an alloy it also counts how the atoms share the space.", "Our own script averages the atoms' charges, and gives any maximum of the density on a bond between two like atoms of a non-metal or metalloid to those atoms.", "The remaining notes are on the crystal's structure and ground state.", "The gap of a halide in r²SCAN is typically 25 to 35% too narrow, by our tests."], "structure": {"cell": {"a": 6.448, "c": 10.286}, "sites": [["Rb", "2b", 0, 0, 0], ["K", "2c", "1/3", "2/3", 0.25], ["Zr", "2d", "2/3", "1/3", 0.25], ["F", "12i", 0.0709, 0.4079, 0.6413]], "relaxed_in": "r²SCAN", "starting_structure": "a calculated one from the Alexandria database"}, "values": {"mean_charges_e": {"Rb": 0.93, "K": 0.91, "Zr": 2.86, "F": -0.78}, "mean_basin_volumes_Å3": {"Rb": 27.8, "K": 20.1, "Zr": 9.8, "F": 18.7}}, "ground_state": {"method": "r²SCAN", "program": "our DFT code", "energy_above_hull_meV_per_atom": 44, "magnetic_order": "none"}, "notes_on_the_results": {"notes": ["The basins leave out 8% of the cell, where the density is under 0.001 electrons per bohr³."]}, "run_times": {"this_property": ["Our DFT code, r²SCAN single point with Bader charges (18 atoms, 144 k-points): 34 s on 4 vCPUs (Intel Xeon)."]}}